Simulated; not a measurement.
{"formula": "MnSe", "space_group": "Amm2", "property": "electric field gradients and quadrupole couplings", "method": {"name": "r²SCAN", "program": "dft", "known_error": "In our tests on 74 crystals, none a known magnet or with a U, 83 quadrupole couplings lay typically 10% from the measured ones, but small ones can be far off, and in four salts with nearly degenerate d orbitals Fe's Mössbauer splittings were mostly 1.6 to 3 times too large."}, "notes": ["The gradients are for atoms at rest. Vzz is the tensor's principal value of largest size. A coupling is the size of eQVzz/h, for the isotope's tabulated quadrupole moment Q (Stone, IAEA, INDC(NDS)-0833, 2021). A site's number counts its element's sites in the structure's order.", "The gradients are those of the magnetic state, whose order, uneven filling of the orbitals or slight distortion can give a site a gradient or an asymmetry that the structure's symmetry forbids. Where it makes a site's atoms differ, the largest is given. An NQR line leaves out the hyperfine field of that order, which would split it.", "The remaining notes are on the crystal's structure and ground state.", "The competing phase MnSe in space group F-43m has its ions in tetrahedra, and isn't the usual form, which is rock salt.", "r²SCAN can choose the wrong magnetic order, or give one to a crystal that really has none."], "caution": "The crystal's structure or ground state is in some doubt; see the notes after the results.", "values": {"sites": {"Mn1": {"Vzz_1e21_V_per_m2": 1.13, "asymmetry": 0.68, "Vzz_axis": "along a", "isotope": "55Mn", "quadrupole_coupling_size_MHz": 9.05, "highest_NQR_line_MHz": 2.52}, "Mn2": {"Vzz_1e21_V_per_m2": 1.81, "asymmetry": 0.45, "Vzz_axis": "towards a neighbouring Se", "isotope": "55Mn", "quadrupole_coupling_size_MHz": 14.4, "highest_NQR_line_MHz": 4.17}, "Se1": {"Vzz_1e21_V_per_m2": 7.25, "asymmetry": 0.62}, "Se2": {"Vzz_1e21_V_per_m2": -10.2, "asymmetry": 0.02}}}, "structure": {"cell": {"a": 3.775, "b": 11.576, "c": 6.54}, "sites": [["Mn", "2a", 0, 0, 0], ["Mn", "4e", 0.5, 0.2047, 0.0919], ["Se", "2b", 0.5, 0, 0.2523], ["Se", "4d", 0, 0.1849, 0.8098]], "relaxed_in": "r²SCAN", "starting_structure": "a calculated one from the Alexandria database"}, "ground_state": {"method": "r²SCAN", "program": "dft", "energy_above_hull_meV_per_atom": 114, "magnetic_order": "antiferromagnetic"}, "notes_on_the_results": {"notes": ["By Löwdin's projections, Mn1's d orbitals hold 5.44 electrons, and dxy + dx²−y² − (dxz + dyz)/2 − dz² is +0.03, with z along the axis of Vzz; Mn2's d orbitals hold 5.42 electrons, and dxy + dx²−y² − (dxz + dyz)/2 − dz² is +0.02, with z along the axis of Vzz. These counts move charge from anions to cations, so they compare only between sites with like neighbours, and to about 0.03 electron. A positive imbalance makes Vzz more positive, but uneven p orbitals, which aren't counted, often outweigh it.", "The remaining notes are on the crystal's structure and ground state.", "The crystal lies 114 meV per atom above another structure of this formula, a measured one (COD 1010117) in space group F-43m.", "Another structure of this formula, a measured one (COD 1541251) in space group Fm-3m, lies 74 meV per atom below the crystal.", "Without a U, the gap in r²SCAN of a compound with moments on an open d shell can be several times too narrow."]}, "run_times": {"this_property": ["r²SCAN single point with electric field gradients (12 atoms, 144 k-points, spin-polarised): 35 s on 16 vCPUs (Intel Xeon).", "r²SCAN single point (12 atoms, 144 k-points, spin-polarised): 25 s on 16 vCPUs (AMD EPYC).", "Together these used 16 vCPU-minutes."]}}